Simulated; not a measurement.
{"formula": "Cs2LiSbBr6", "space_group": "Fm-3m", "property": "Mössbauer parameters", "of": {"nucleus": "121Sb"}, "method": {"name": "r²SCAN+rVV10", "program": "dft", "known_error": "In our tests its isomer shifts missed 16 measured ones by 0.5 mm/s on average, and its quadrupole couplings missed 83 measured ones of various elements, three of them Sb's, by 10% in the median."}, "notes": ["The parameters are for atoms at rest. Velocities are for the γ ray of 37.13 keV.", "The isomer shift is against InSb, from the density at the nucleus by a straight line that is fitted to the measured shifts of 16 sites. In our tests that line put InSb itself at +0.47 mm/s, and not at zero. How well it ranks similar crystals hasn't been tested.", "The values leave out spin–orbit coupling.", "The remaining notes are on the crystal's structure and ground state.", "The gap of a halide in r²SCAN+rVV10 is typically 25 to 35% too narrow, by our tests."], "values": {"sites": {"Sb": {"isomer_shift_mm_per_s": -9.84, "quadrupole_coupling_mm_per_s": 0}}}, "structure": {"cell": {"a": 10.984}, "sites": [["Cs", "8c", 0.25, 0.25, 0.25], ["Li", "4a", 0, 0, 0], ["Sb", "4b", 0.5, 0.5, 0.5], ["Br", "24e", 0.2463, 0, 0]], "relaxed_in": "r²SCAN+rVV10", "starting_structure": "a calculated one from the Materials Project"}, "ground_state": {"method": "r²SCAN+rVV10", "program": "dft", "energy_above_hull_meV_per_atom": 8, "magnetic_order": "none"}, "notes_on_the_results": {"notes": ["By Löwdin's projections, Sb's valence shell holds 1.96 s and 2.07 p electrons. These counts move charge from anions to cations, so they compare only between sites with like neighbours, and to about 0.03 electron. In a few test crystals an s electron was worth about −19 mm/s of shift, and a p electron +1."]}, "run_times": {"this_property": ["r²SCAN+rVV10 single point with electric field gradients (10 atoms, 5×5×5 k-mesh): 7 s on 4 vCPUs (AMD EPYC).", "r²SCAN+rVV10 single point (10 atoms, 5×5×5 k-mesh): 9 s on 4 vCPUs (AMD EPYC).", "Together these used 64 vCPU-seconds."]}}